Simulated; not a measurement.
{"material": "R32 Ni₃Se₂(10-11) on Fm-3m Rh₂P(100)", "family": "joints between two conductors", "design": {"substrate": "Rh2P", "film": "Ni3Se2", "fit": 1}, "method": "One abrupt interface between two stoichiometric slabs in vacuum, at 0 K, with the film strained to the substrate. Indices are on the axes of each space group's standard setting. Each crystal was relaxed beforehand in r²SCAN+rVV10 in VASP. The learned potential PET-MAD ranked its faces and endings, and with D3 chose the arrangement, and but for magnetic metals and some other magnets set the film's thinning and inner displacements and each slab's far face, which DFT holds as they are. r²SCAN+rVV10 in our DFT code (PAW, 480 eV, dipole correction) relaxed up to 6 Å on each side of the interface, and the same atoms of each slab alone, for up to three pairs of endings. The values are those of the pair with the highest work of separation less the cost of its two cuts, which is the potential's less what the bare slabs gain in DFT.", "check_against_measurements": {"summary": "The works were compared with published values for 30 pairs. The 6 pairs of solid elements, whose values rest on estimated surface energies, were 0.27 J/m² off (root mean square), but the 24 of a metal on a carbide, nitride or boride, mostly measured as liquid drops and then raised by 28% (the median by which the solid metals' calculated surface energies exceed their liquids' measured surface tensions), were 1.3 J/m² too high on average, and their differences hardly beat predicting none (1.15 against 1.26 J/m²). The work functions of 41 faces, nearly all of elements, were 0.31 eV off, and 0.11 eV too low on average. Works between other compounds, and the distance, are unchecked. About a fifth of the library was added after this comparison: most of its magnets, ordered alloys and semimetals, every crystal of over 24 atoms, and those with Pr, Nd or a noble gas.", "properties": {"work of separation": {"bar": "missed, with an error in a change of 1.18 J/m², against a bar of 0.45 and 1.44 for predicting no change", "least_change_taken_as_resolved": "1.45 J/m²"}, "contact potential": {"bar": "missed, with an error in a change of 0.41 eV, against a bar of 0.30 and 0.82 for predicting no change", "least_change_taken_as_resolved": "0.45 eV"}}}, "warnings": ["Nothing tests how far the two crystals would react in time, or whether this interface could be grown. Other faces, endings or oxygen contents can give very different values."], "substrate": {"formula": "Rh2P", "space_group": "Fm-3m", "lattice_lengths_A": [5.498, 5.498, 5.498], "face": "(100)", "cells_in_the_ending": 1, "outer_planes_before_relaxing": "Rh₂, P at 1.4 Å, Rh₂ at 2.7 Å", "on_the_relaxed_bare_face": "each element's outermost atom lies at a depth of 0.0 Å for Rh and 1.3 Å for P", "bare_work_function_eV": 4.63}, "film": {"formula": "Ni3Se2", "space_group": "R32", "lattice_lengths_A": [5.96, 5.96, 7.173], "face": "(10-11)", "cells_in_the_ending": 1, "outer_planes_before_relaxing": "NiSe, Ni at 1.1 Å, NiSe at 2.1 Å", "on_the_relaxed_bare_face": "each element's outermost atom lies at a depth of 0.0 Å for Se and 0.3 Å for Ni", "note": "The lattice lengths are the unstrained crystal's, and the bare levels the strained film's.", "bare_work_function_eV": 4.65}, "fit": "4 cells of Ni₃Se₂(10-11) on 5 of Rh₂P(100), with [01-1-1] along [01-3], in 75.6 Å² and 135 atoms; the film is strained by +4.3% and +3.1% in the plane and −3.3% along its normal", "values": {"work_of_separation_J_per_m2": 2.7, "shortest_distance_across_A": 2.39, "contact_potential_eV": 0.01}, "standard_errors": {}, "definitions": {"work_of_separation_J_per_m2": "The energy to part the interface into two relaxed slabs, with the film still strained.", "shortest_distance_across_A": "The shortest distance between an atom of the substrate and one of the film.", "contact_potential_eV": "The film's work function less the substrate's, on the bare faces that join."}, "search": ["the learned potential PET-MAD, with D3's dispersion, relaxed 32 placings of 2 pairs of endings, and has a work of separation of 2.98 J/m² for this one", "Rh₂P ends, before relaxing and in one cell of its face, in Rh₂, P at 1.4 Å, Rh₂ at 2.7 Å", "Ni₃Se₂ ends, before relaxing and in one cell of its face, in NiSe, Ni at 1.1 Å, NiSe at 2.1 Å", "Ni₃Se₂ is chiral, and the search may have laid it in either hand"], "other_endings": [], "bonding": "shortest distance across 2.39 Å (Se–Rh, the film's atom first); contacts within 1.17 times their covalent radii and 0.7 Å of both atoms' shortest: Se–Rh 10.6 per nm² at 2.39–2.52 Å, Ni–Rh 18.5 per nm² at 2.43–3.08 Å", "structure": {"cell_A": [[3.888, 7.775, 0.0], [-7.775, 3.888, 0.0], [0.0, 0.0, 38.4]], "symbols": "P Rh Rh P Rh Rh P Rh Rh P Rh Rh P Rh Rh P Rh Rh P Rh Rh P Rh Rh P Rh Rh P Rh Rh P Rh Rh P Rh Rh P Rh Rh P Rh Rh P Rh Rh P Rh Rh P Rh Rh P Rh Rh P Rh Rh P Rh Rh P Rh Rh P Rh Rh P Rh Rh P Rh Rh P Rh Rh Se Ni Ni Ni Se Se Ni Ni Ni Se Se Ni Ni Ni Se Se Ni Ni Ni Se Se Ni Ni Ni Se Se Ni Ni Ni Se Se Ni Ni Ni Se Se Ni Ni Ni Se Se Ni Ni Ni Se Se Ni Ni Ni Se Se Ni Ni Ni Se Se Ni Ni Ni Se", "substrate_atoms": 75, "positions_from_the_learned_potential_A": [[-1.94, 5.83, 7.03], [-3.89, 5.83, 8.24], [-1.94, 7.78, 8.24], [-3.89, 3.89, 9.63], [-1.94, 3.89, 10.99], [-3.89, 5.83, 10.99], [-1.94, 5.83, 12.35], [-3.89, 5.83, 13.73], [-1.94, 3.89, 13.73], [-3.88, 3.88, 15.1], [-1.94, 3.89, 16.49], [0.0, 5.85, 16.46], [-1.96, 5.84, 17.88], [-3.91, 5.82, 19.27], [-1.95, 3.93, 19.25], [-1.94, 9.72, 7.03], [-3.89, 9.72, 8.24], [-5.83, 3.89, 8.24], [-3.89, 7.78, 9.63], [-1.94, 7.77, 10.99], [-3.89, 9.72, 10.99], [-1.94, 9.72, 12.35], [-3.89, 9.72, 13.73], [-1.94, 7.78, 13.73], [-3.89, 7.77, 15.1], [-1.96, 7.77, 16.43], [0.0, 9.72, 16.43], [-1.98, 9.71, 17.84], [-3.91, 9.69, 19.27], [-1.91, 7.79, 19.1], [-5.83, 5.83, 7.03], [0.0, 1.94, 8.24], [-5.83, 7.78, 8.24], [-7.77, 3.89, 9.63], [-5.83, 3.89, 10.99], [-0.0, 1.94, 10.99], [-5.83, 5.83, 12.35], [0.0, 1.94, 13.73], [-5.83, 3.89, 13.73], [3.88, 7.78, 15.1], [-5.84, 3.88, 16.45], [-3.89, 5.82, 16.48], [-5.82, 5.81, 17.83], [0.04, 2.02, 19.12], [-5.81, 3.85, 19.16], [1.94, 5.83, 7.03], [0.0, 5.83, 8.24], [1.95, 7.78, 8.24], [0.0, 3.89, 9.63], [-5.83, 7.77, 10.99], [-0.0, 5.83, 10.99], [1.94, 5.83, 12.35], [-0.0, 5.83, 13.73], [1.94, 3.89, 13.73], [-0.0, 3.9, 15.1], [-5.83, 7.78, 16.43], [-3.9, 9.72, 16.48], [1.97, 5.88, 17.87], [0.04, 5.92, 19.15], [1.91, 3.91, 19.07], [-1.94, 1.94, 7.03], [-3.89, 1.94, 8.24], [-1.94, 3.89, 8.24], [0.0, 7.78, 9.63], [1.94, 7.77, 10.99], [-0.0, 9.72, 10.99], [-1.94, 1.94, 12.35], [-3.89, 1.94, 13.73], [1.94, 7.78, 13.73], [0.0, 7.78, 15.1], [1.95, 7.78, 16.49], [0.01, 1.95, 16.43], [-1.89, 1.95, 17.87], [-3.87, 1.95, 19.07], [2.0, 7.84, 19.28], [1.83, 6.04, 31.37], [-1.88, 10.29, 31.07], [-3.94, 8.97, 30.27], [-0.47, 1.3, 29.21], [-3.01, 10.98, 29.22], [1.99, 6.2, 27.21], [-1.92, 10.52, 27.22], [-3.86, 9.04, 26.2], [-0.45, 1.28, 25.2], [-2.9, 11.02, 25.15], [2.04, 6.19, 23.21], [-1.84, 10.56, 23.05], [-3.76, 9.01, 22.06], [1.65, 5.37, 21.13], [-3.09, 11.05, 21.16], [-0.12, 2.15, 31.37], [-3.83, 6.4, 31.07], [-5.89, 5.08, 30.27], [1.47, 5.19, 29.21], [-4.95, 7.09, 29.22], [0.05, 2.31, 27.21], [-3.87, 6.64, 27.22], [-5.81, 5.16, 26.2], [1.47, 5.16, 25.21], [-4.91, 7.15, 25.22], [0.1, 2.3, 23.18], [-3.9, 6.6, 23.25], [-5.8, 5.21, 21.98], [-0.58, 1.15, 21.3], [-4.83, 7.17, 21.15], [-2.06, 7.98, 31.37], [2.0, 8.34, 31.07], [-0.06, 7.02, 30.27], [-4.36, 3.24, 29.21], [0.88, 9.03, 29.22], [-1.89, 8.14, 27.21], [1.97, 8.58, 27.22], [0.03, 7.1, 26.2], [-4.37, 3.23, 25.18], [0.92, 9.1, 25.22], [-1.87, 8.14, 23.17], [1.94, 8.54, 23.27], [0.03, 7.11, 22.12], [-2.45, 6.9, 21.31], [0.92, 9.06, 21.21], [-4.01, 4.1, 31.37], [0.06, 4.45, 31.07], [-2.0, 3.14, 30.27], [-2.41, 7.13, 29.21], [-1.06, 5.15, 29.22], [-3.84, 4.25, 27.21], [0.02, 4.69, 27.22], [-1.92, 3.21, 26.2], [-2.41, 7.12, 25.2], [-0.99, 5.19, 25.18], [-3.83, 4.27, 23.14], [0.11, 4.69, 23.17], [-1.84, 3.17, 22.1], [-4.04, 3.58, 20.98], [-0.95, 5.15, 21.2]], "relaxed_positions_A": [[-1.94, 5.83, 7.03], [-3.89, 5.83, 8.24], [-1.94, 7.78, 8.24], [-3.89, 3.89, 9.63], [-1.94, 3.89, 10.99], [-3.89, 5.83, 10.99], [-1.94, 5.83, 12.35], [-3.89, 5.83, 13.73], [-1.94, 3.89, 13.73], [-3.87, 3.88, 15.1], [-1.93, 3.88, 16.51], [0.01, 5.85, 16.46], [-1.95, 5.83, 17.88], [-3.88, 5.81, 19.3], [-1.94, 3.9, 19.28], [-1.94, 9.72, 7.03], [-3.89, 9.72, 8.24], [-5.83, 3.89, 8.24], [-3.89, 7.78, 9.63], [-1.94, 7.77, 10.99], [-3.89, 9.72, 10.99], [-1.94, 9.72, 12.35], [-3.89, 9.72, 13.73], [-1.94, 7.78, 13.73], [-3.89, 7.77, 15.09], [-1.95, 7.77, 16.43], [0.01, 9.71, 16.43], [-1.98, 9.71, 17.82], [-3.9, 9.66, 19.29], [-1.88, 7.79, 19.09], [-5.83, 5.83, 7.03], [0.0, 1.94, 8.24], [-5.83, 7.78, 8.24], [-7.77, 3.89, 9.63], [-5.83, 3.89, 10.99], [-0.0, 1.94, 10.99], [-5.83, 5.83, 12.35], [0.0, 1.94, 13.73], [-5.83, 3.89, 13.73], [3.89, 7.78, 15.09], [-5.82, 3.88, 16.45], [-3.88, 5.82, 16.5], [-5.8, 5.81, 17.83], [0.05, 2.02, 19.11], [-5.82, 3.86, 19.14], [1.94, 5.83, 7.03], [0.0, 5.83, 8.24], [1.95, 7.78, 8.24], [0.0, 3.89, 9.63], [-5.83, 7.77, 10.99], [-0.0, 5.83, 10.99], [1.94, 5.83, 12.35], [0.0, 5.83, 13.73], [1.94, 3.89, 13.73], [0.0, 3.89, 15.1], [-5.82, 7.78, 16.44], [-3.89, 9.72, 16.49], [1.99, 5.87, 17.86], [0.06, 5.88, 19.14], [1.91, 3.9, 19.09], [-1.94, 1.94, 7.03], [-3.89, 1.94, 8.24], [-1.94, 3.89, 8.24], [0.0, 7.78, 9.63], [1.94, 7.77, 10.99], [-0.0, 9.72, 10.99], [-1.94, 1.94, 12.35], [-3.89, 1.94, 13.73], [1.94, 7.78, 13.73], [0.0, 7.77, 15.09], [1.95, 7.78, 16.5], [0.02, 1.94, 16.44], [-1.89, 1.95, 17.86], [-3.88, 1.95, 19.06], [2.01, 7.8, 19.29], [1.79, 6.03, 31.41], [-1.92, 10.28, 31.12], [-3.98, 8.96, 30.32], [-0.51, 1.29, 29.25], [-3.05, 10.97, 29.27], [1.96, 6.19, 27.26], [-1.96, 10.52, 27.26], [-3.9, 9.04, 26.25], [-0.49, 1.28, 25.25], [-2.93, 11.02, 25.19], [2.02, 6.2, 23.25], [-1.85, 10.55, 23.1], [-3.77, 9.0, 22.05], [1.63, 5.37, 21.15], [-3.04, 11.05, 21.18], [-0.16, 2.14, 31.41], [-3.87, 6.39, 31.12], [-5.93, 5.07, 30.32], [1.44, 5.18, 29.25], [-4.99, 7.08, 29.27], [0.01, 2.3, 27.26], [-3.9, 6.63, 27.26], [-5.84, 5.15, 26.25], [1.44, 5.17, 25.25], [-4.94, 7.14, 25.26], [0.04, 2.3, 23.21], [-3.89, 6.61, 23.28], [-5.83, 5.2, 22.06], [-0.57, 1.14, 21.3], [-4.86, 7.15, 21.19], [-2.1, 7.97, 31.41], [1.96, 8.33, 31.12], [-0.09, 7.01, 30.32], [-4.4, 3.23, 29.25], [0.84, 9.03, 29.27], [-1.93, 8.13, 27.26], [1.93, 8.57, 27.26], [-0.01, 7.09, 26.25], [-4.4, 3.23, 25.22], [0.89, 9.09, 25.26], [-1.9, 8.14, 23.23], [1.93, 8.56, 23.28], [0.01, 7.11, 22.18], [-2.46, 6.94, 21.31], [0.92, 9.02, 21.2], [-4.04, 4.09, 31.41], [0.02, 4.45, 31.12], [-2.04, 3.13, 30.32], [-2.45, 7.12, 29.25], [-1.1, 5.14, 29.27], [-3.88, 4.24, 27.26], [-0.02, 4.68, 27.26], [-1.96, 3.2, 26.25], [-2.44, 7.12, 25.25], [-1.01, 5.18, 25.21], [-3.84, 4.26, 23.17], [0.09, 4.69, 23.19], [-1.86, 3.16, 22.04], [-4.11, 3.52, 21.01], [-0.97, 5.18, 21.21]], "largest_force_eV_per_A": 0.015}, "run_times": ["structure search with the learned potential PET-MAD and D3 (135 atoms): 207 s on 16 vCPUs (AMD EPYC).", "r²SCAN+rVV10 relaxation of a slab in our DFT code, 3 runs (60 to 135 atoms): 41 to 860 s each on 16 vCPUs (AMD EPYC, Intel Xeon).", "r²SCAN+rVV10 single point of a slab in our DFT code, 3 runs (60 to 135 atoms): 68 to 303 s each on 16 vCPUs (AMD EPYC)."]}